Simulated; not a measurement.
{"formula": "Mg3SeS2", "space_group": "Immm", "property": "point defect", "of": {"defect": "S on Se's site"}, "method": {"name": "r²SCAN supercell at one k-point, searched from several starting structures in PBEsol, corrected for its size, and set against HSE06's band edges", "program": "VASP 6.6.1, with our DFT code for the band edges and the permittivity, and pydefect 0.10.1 for the correction", "known_error": "This sort of defect wasn't checked systematically, but donors' levels deeper than 0.1 eV were 0.4 eV from measured ones on average, and anion vacancies' 0.6 eV, and localised holes were up to 0.8 eV too deep; formation energies were 0.5 eV off for Schottky and Frenkel pairs, nearly all in halides, and a like calculation of neutral oxygen vacancies was 0.8 eV off."}, "notes": ["Charges from +2 to −2 were calculated, in a supercell of 54 atoms whose images lie 11.2 Å apart. There, at one mean-value k-point, away from Γ, VASP relaxed 16 defect structures with PBEsol, and then, with r²SCAN, the best at each charge that the defect held. A relaxation stops, often at its first step in the second functional, once it is predicted to gain under 4 meV more in the first or 8 meV in the second, and that gain is counted. One that runs out of steps may have up to 50 meV left. The size correction (after Kumagai and Oba) uses a static permittivity of 15.5 to 17.0 by axis.", "Aligned by the mean electrostatic potential, HSE06's valence-band top lies 0.37 eV below r²SCAN's, and its conduction-band bottom 0.08 eV below r²SCAN's, whose gap is 2.93 eV with the supercell's settings. Unless it is said below, a deep level stays put while those edges move, so its depth changes by that edge's shift.", "The remaining notes are on the crystal's structure and ground state.", "The gap in r²SCAN is typically 20 to 30% too narrow, by our tests."], "caution": "Some of these results are doubtful; see the notes after them.", "structure": {"cell": {"a": 3.74, "b": 5.302, "c": 11.236}, "sites": [["Mg", "2a", 0, 0, 0], ["Mg", "4i", 0, 0, 0.3254], ["Se", "2d", 0.5, 0, 0.5], ["S", "4j", 0.5, 0, 0.1665]], "relaxed_in": "r²SCAN", "starting_structure": "a calculated one from the Alexandria database"}, "values": {"host_band_gap_eV": 3.22, "stable_charges": [1, 0], "transition_levels": [{"charges": "+1/0", "above_valence_band_eV": 0.1, "below_conduction_band_eV": 3.12}], "formation_energy_with_fermi_level_at_valence_band_top_eV": {"+1": -0.12, "0": -0.02}, "formation_energy_with_fermi_level_in_mid_gap_eV": -0.02, "growth_for_these_energies": {"favours_the_defect": "most", "chemical_potentials_from_elements_at_0_K_eV": {"S": -0.41, "Se": 0.0}, "in_equilibrium_with": ["the phases into which the crystal would decompose, in its place", "solid MgS from the Materials Project", "solid MgSe from the Materials Project"]}, "unpaired_electrons": {"+1": 1, "0": 0}}, "ground_state": {"method": "r²SCAN", "program": "our DFT code", "energy_above_hull_meV_per_atom": 15, "magnetic_order": "none"}, "notes_on_the_results": {"notes": ["At the level (+1/0) the hole is localised on and around one Se (one with 6 Mg neighbours), though it is at the point of spreading. Its energy is taken from the orbital that it empties, in the distorted cell with that orbital filled, since r²SCAN would spread it out, and moves with the valence-band top from r²SCAN to HSE06.", "At a charge of 0, it has 6 Mg at 2.59 to 2.66 Å, where Se had 6 Mg at 2.65 to 2.71 Å. At a charge of +1 the defect has the localised hole. 43% of its orbital is on one Se, with 33% in all on two more Se nearby. The first Se's 6 bonds to Mg, of 2.67 to 2.71 Å, lengthen by between 0.06 and 0.17 Å.", "These energies put the crystal 15 meV per atom above its competing phases of other formulas, which is within the functional's error, so it is taken as level with them, which narrows the chemical potentials' range or fixes them.", "These further numbers aren't settled. The distortion that traps the hole costs 0.74 eV, so that its light would peak at 2.38 eV.", "With the Fermi level less than 0.12 eV above the valence-band top its energy is below zero, so it would form until it had pushed the Fermi level back. When neutral it costs about nothing, so it mixes freely with the host.", "The level (+1/0) lies so near the valence-band top that the charge +1 may not be stable. An electron that might trap itself beside it wasn't sought. Only the nearest neighbours are listed, so longer bonds may be left out. HSE06 often makes so wide a gap too narrow, by a few tenths of an eV or, in the widest, by over 2 eV, so levels may lie further from one edge or both than is given, and one just inside the true gap may be missed. The edges' error also passes into the formation energies of charged states, and of those with a shallow or localised carrier."]}, "run_times": {"this_property": ["Our DFT code, r²SCAN single point (6 atoms, 72 k-points): 7 s on 4 vCPUs (AMD EPYC).", "Our DFT code, HSE06 single point with band energies (6 atoms, 72 k-points, bands at 1 k-point): 22 s on 16 vCPUs (AMD EPYC).", "Our DFT code, r²SCAN single point with band energies (6 atoms, 243 k-points, bands at 4 k-points): 10 s on 4 vCPUs (AMD EPYC).", "Our DFT code, r²SCAN DFPT Γ-point phonons, permittivity and Born charges with their ground state (6 atoms, 135 k-points, further k-points of its own for the field's response): 13 s on 16 vCPUs (AMD EPYC).", "pydefect, finite-size charge corrections, 21 runs: 2 to 3 s each on 4 vCPUs, summing to 47 s.", "Its runs, timed or not, include those on the perfect crystal, and any on an element, but not those behind its hull of competing phases."]}}